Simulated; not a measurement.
{"formula": "CsGaHP3O10", "space_group": "C2", "property": "dielectric response", "method": {"name": "r²SCAN perturbation theory, at 0 K", "program": "dft", "known_error": "In our tests against measurements, in r²SCAN, electronic permittivities of main-group and closed-shell compounds were typically 4% too high (65 crystals), but no tested crystal was molecular or hydrogen-bonded."}, "notes": ["The indices and the reflectance, at normal incidence, hold well below the gap and above the vibrations, and the polarisability is by Clausius and Mossotti's relation. A single permittivity is a mean over directions, and the single index and the reflectance follow from the mean electronic permittivity. The principal indices are listed lowest first, and the birefringence is their spread.", "Tensors have x along a and y in the plane of a and b, and a Born tensor is that of the atom at its site's listed position, with a row for each direction of the field. An element's sites are numbered in the structure's order.", "The listed frequencies are harmonic, at Γ and transverse, with each degenerate set given once, and a negative one is imaginary. Stability away from Γ wasn't calculated.", "The remaining notes are on the crystal's structure and ground state.", "The gap in r²SCAN is typically 20 to 30% too narrow, by our tests."], "caution": "Some of these results are doubtful; see the notes after them.", "values": {"static_permittivity": null, "electronic_permittivity": 2.41, "ionic_permittivity": null, "refractive_index": 1.55, "principal_refractive_indices": [1.542, 1.547, 1.566], "birefringence": 0.024, "reflectance_below_the_gap": 0.047, "electronic_polarisability_Å3_per_formula_unit": 17.5, "static_permittivity_tensor": null, "electronic_permittivity_tensor": [[2.4, 0, -0.03], [0, 2.39, 0], [-0.03, 0, 2.43]], "born_charges_e": [{"site": "Cs", "mean": 1.34, "tensor": [[1.14, 0, 0.1], [0, 1.42, 0], [0.08, 0, 1.47]]}, {"site": "Ga", "mean": 3.53, "tensor": [[3.66, 0, -0.34], [0, 3.58, 0], [-0.29, 0, 3.35]]}, {"site": "H", "mean": 1.04, "tensor": [[1.77, 0, -1.31], [0, 0.31, 0], [-0.99, 0, 1.05]]}, {"site": "P1", "mean": 3.42, "tensor": [[2.74, 0, -0.19], [0, 3.27, 0], [0.21, 0, 4.25]]}, {"site": "P2", "mean": 3.42, "tensor": [[3.56, -0.26, 0.35], [-0.49, 3.39, -0.24], [0.03, -0.35, 3.31]]}, {"site": "O1", "mean": -1.59, "tensor": [[-1.23, -0.27, 0.5], [-0.3, -1.38, 0.33], [0.55, 0.36, -2.17]]}, {"site": "O2", "mean": -1.57, "tensor": [[-2.01, -0.44, 0.48], [-0.33, -1.42, -0.15], [0.49, 0, -1.27]]}, {"site": "O3", "mean": -1.67, "tensor": [[-1.13, 0.33, -0.23], [0.37, -1.46, 0.82], [-0.35, 1.0, -2.42]]}, {"site": "O4", "mean": -1.68, "tensor": [[-2.37, -0.72, -0.36], [-0.93, -1.57, -0.21], [-0.4, -0.23, -1.12]]}, {"site": "O5", "mean": -1.58, "tensor": [[-1.48, 0.55, 0.13], [0.52, -1.85, -0.36], [0.18, -0.39, -1.39]]}], "infrared_active_frequencies_cm-1": [-387, 34, 66, 82, 85, 117, 142, 177, 181, 185, 208, 216, 216, 295, 299, 301, 321, 356, 374, 382, 407, 446, 468, 489, 511, 526, 538, 597, 599, 616, 670, 716, 767, 925, 970, 1035, 1042, 1122, 1145, 1169, 1204, 1230, 1246, 1294, 1347], "permittivity_that_each_adds": null, "other_optical_frequencies_cm-1": [], "highest_polar_longitudinal_frequency_cm-1": 1379}, "structure": {"cell": {"a": 9.066, "b": 8.756, "c": 6.23, "beta": 111.88}, "sites": [["Cs", "2a", 0, 0, 0], ["Ga", "2b", 0, 0.6645, 0.5], ["H", "2b", 0, 0.2541, 0.5], ["P", "2a", 0, 0.5678, 0], ["P", "4c", 0.1819, 0.3831, 0.3946], ["O", "4c", 0.0517, 0.6603, 0.8383], ["O", "4c", 0.0596, 0.2568, 0.3579], ["O", "4c", 0.1431, 0.4581, 0.1384], ["O", "4c", 0.1494, 0.8297, 0.534], ["O", "4c", 0.1658, 0.5103, 0.5495]], "relaxed_in": "r²SCAN", "starting_structure": "a measured one from the Crystallography Open Database"}, "ground_state": {"method": "r²SCAN", "program": "dft", "energy_above_hull_meV_per_atom": 0, "magnetic_order": "none"}, "notes_on_the_results": {"notes": ["The static permittivity is too unsure to count as a result. A vibration at Γ is imaginary, at 387i cm⁻¹, so in r²SCAN the crystal would distort, unless zero-point motion or heat holds it. The ions' response holds only at a minimum. Moving the atoms along the vibration at 387i cm⁻¹ would lower the space group to P1. From the electrons and the real vibrations alone, the static permittivity would be 4.95 along b, and from 5.91 to 6.21 in the plane of a and c, with a mean of 5.69. That leaves out a polar vibration that came out imaginary or at zero, so a real crystal's value may be far higher for a field along that vibration's dipole.", "The lowest optical vibration's kinetic energy is 56% H, 29% P and 14% O, and the highest one's 94% H.", "By site, the lowest vibration's kinetic energy is 56% H and 26% P2.", "A proton lies in a short hydrogen bond, which harmonic vibrations describe poorly."]}, "run_times": {"this_property": ["r²SCAN DFPT Γ-point phonons, permittivity and Born charges with their ground state (16 atoms, 45 k-points, further k-points of its own for the field's response): 38 s on 16 vCPUs (AMD EPYC)."]}}